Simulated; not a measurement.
{"formula": "CsThSe2Cl", "space_group": "P2_1/m", "property": "relaxed structure and formation energy", "method": {"name": "r²SCAN+rVV10", "program": "our DFT code"}, "notes": ["A learned potential took the relaxation's first steps, and DFT finished it. No distortion of lower symmetry was looked for, except any that an order of spins or orbitals brings, so the crystal may be unstable against one.", "The values with spin–orbit coupling rest on a further run, with no atom moved. All the others leave it out. In our tests on ThN and ThTe, the coupling raised the formation energy by 0.01 eV per atom in our DFT code, but by 0.06 and 0.03 in VASP.", "The hull is built from a list of measured and predicted phases of these elements, in the same method. Most of those were relaxed by a learned potential and then loosely by DFT, which in a few left the potential's cell as it was.", "In our tests the cohesive energies of Th to Cm missed by up to 1 eV per atom.", "A label such as Se1 counts that element's sites, in the structure's order.", "The formation energy is relative to bcc Cs, fcc Th, trigonal Se and Cl₂ molecules.", "Our list of phases has no other structure of this formula, so none was compared.", "Thorium has no stable isotope, so this crystal is radioactive.", "The gap in r²SCAN+rVV10 is typically 20 to 30% too narrow, by our tests."], "caution": "Some of these results are doubtful; see the notes after them.", "structure": {"cell": {"a": 9.536, "b": 4.324, "c": 9.267, "beta": 103.17}, "sites": [["Cs", "2e", 0.2178, 0.25, 0.3153], ["Th", "2e", 0.3521, 0.25, 0.8193], ["Se", "2e", 0.613, 0.25, 0.3692], ["Se", "2e", 0.6631, 0.25, 0.9641], ["Cl", "2e", 0.0642, 0.25, 0.7189]], "relaxed_in": "r²SCAN+rVV10", "before_relaxation": {"source": "a calculated one from the Alexandria database", "space_group": "P2_1/m", "cell": {"a": 9.7, "b": 4.369, "c": 9.722, "beta": 105.5}, "sites": [["Cs", "2e", 0.2396, 0.25, 0.3141], ["Th", "2e", 0.3377, 0.25, 0.8298], ["Se", "2e", 0.6444, 0.25, 0.3568], ["Se", "2e", 0.6507, 0.25, 0.9584], ["Cl", "2e", 0.0507, 0.25, 0.7762]]}}, "values": {"formation_energy_eV_per_atom": -2.095, "energy_above_hull_meV_per_atom": 63, "cohesive_energy_eV_per_atom": 4.86, "band_gap_eV": 2.71, "gap_is_direct": false, "least_direct_gap_eV": 2.85, "density_g_per_cm3": 4.98, "volume_Å3_per_atom": 37.2, "magnetic_order": "none", "formation_energy_with_spin_orbit_eV_per_atom": -2.095, "band_gap_with_spin_orbit_eV": 2.68, "least_direct_gap_with_spin_orbit_eV": 2.75, "dimensions_of_bonding": 3, "is_polar": false, "nearest_neighbours_Å": {"Th–Cl": 2.69, "Th–Se": 2.85, "Cs–Cl": 3.41}, "neighbours": {"Cs": "3 Cl (2 at 3.41 and 1 at 4.32 Å), 5 Se (1 at 3.69, 2 at 3.70 and 2 at 3.74 Å) and 2 Cs at 4.32 Å", "Th": "1 Cl at 2.69 Å and 5 Se (2 at 2.85, 1 at 2.96 and 2 at 2.98 Å) [ThClSe₅ octahedron, angles 84 to 99°]", "Se1": "2 Th at 2.85 Å (99° apart) and 3 Cs (1 at 3.69 and 2 at 3.70 Å)", "Se2": "3 Th (1 at 2.96 and 2 at 2.98 Å) and 2 Cs at 3.74 Å", "Cl": "1 Th at 2.69 Å and 3 Cs (2 at 3.41 and 1 at 4.32 Å)"}, "lowest_mixture_of_other_formulas": [{"formula": "ThSe2", "space_group": "Pnma", "share_of_atoms": 0.6, "formation_energy_eV_per_atom": -2.036, "structure_is_from": "the Materials Project"}, {"formula": "CsCl", "space_group": "Pm-3m", "share_of_atoms": 0.4, "formation_energy_eV_per_atom": -2.341, "structure_is_from": "the Materials Project"}], "energy_above_that_mixture_meV_per_atom": 63}, "notes_on_the_results": {"notes": ["The crystal's relaxation moved far from the starting structure.", "Through its 5 Se and 1 Cl, Th shares edges with 4 Th. That count leaves out Cs.", "No moments survive from a start with parallel spins.", "The band gap is indirect, from the zone-boundary point k = (0.5, 0, −0.5) to the zone-boundary point k = (0.5, 0, 0). The least direct gap lies at the zone-boundary point k = (0.5, 0, 0). Here k is in the reciprocal axes of the conventional cell."], "on_the_method": {"known_error": "On compounds with a large volume per atom in our tests, it missed measured formation enthalpies by 0.06 eV per atom and volumes by 1.7% on average. Its competing phases and elements may have used any of our builds. Put on one zero, their energies agreed within 0.13 meV per atom in nine of ten, but about one magnetic run in fifty ended in another state."}}, "run_times": {"relaxation_and_ground_state": ["The learned potential PET-MAD, first guess at the structure, which DFT may not use (10 atoms): 10 s on 4 vCPUs (AMD EPYC).", "Our DFT code, r²SCAN+rVV10 single point, 2 runs (10 atoms): 5 s (18 k-points) and 11 s (24 k-points, spin-polarised) on 4 vCPUs (AMD EPYC).", "Our DFT code, r²SCAN+rVV10 relaxation, 2 runs (10 atoms): 5 s (100 k-points, 2 steps) and 20 s (24 k-points, 13 steps) on 16 vCPUs.", "Our DFT code, r²SCAN+rVV10 single point with band energies (10 atoms, 24 k-points, bands at 85 k-points): 18 s on 16 vCPUs (Intel Xeon).", "Our DFT code, r²SCAN+rVV10 single point with band energies (10 atoms, 24 k-points, bands at 33 k-points): 11 s on 4 vCPUs (AMD EPYC).", "Our DFT code, r²SCAN+rVV10+SOC single point with band energies (10 atoms, 18 k-points, bands at 13 k-points): 6 s on 16 vCPUs (AMD EPYC).", "Together these used 16 vCPU-minutes."]}}